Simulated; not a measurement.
{"formula": "C7H12O10SZn", "space_group": "Cc", "property": "relaxed structure and formation energy", "method": {"name": "r²SCAN+rVV10", "program": "dft", "known_error": "On molecular and organic crystals with hydrogen in our tests, none with a Hubbard U, it put 14 formation energies 0.1 eV per atom below their measured enthalpies, and made volumes 5% too small, on average. Its competing phases and elements may have used one too. Put on one zero, their energies agreed within 0.13 meV per atom in nine of ten, but about one magnetic run in fifty ended in another state."}, "notes": ["The hull is built from a list of measured and predicted phases of these elements, in the same method. Most of those were relaxed by a learned potential and then loosely by DFT, which in a few left the potential's cell as it was.", "The formation energy leaves out zero-point energy, which matters with so much hydrogen.", "An organic compound can lie far above the hull and still keep, since its bonds change only over high barriers.", "The groups are judged by their atoms' distances, and leave out bonds to metals.", "A label such as H1 counts that element's sites, in the structure's order.", "Our list of phases has no other structure of this formula, so none was compared.", "The gap in r²SCAN+rVV10 is typically 20 to 30% too narrow, by our tests."], "values": {"formation_energy_eV_per_atom": -0.843, "energy_above_hull_meV_per_atom": 108, "cohesive_energy_eV_per_atom": 4.56, "band_gap_eV": 3.5, "gap_is_direct": true, "least_direct_gap_eV": 3.5, "density_g_per_cm3": 2.02, "volume_Å3_per_atom": 9.39, "magnetic_order": "none", "covalent_groups_of_non_metals_per_formula_unit": {"C7H4O6S": 1, "H2O": 4}, "dimensions_of_bonding": 1, "is_polar": true, "nearest_neighbours_Å": {"H–O": 0.98, "H–C": 1.08, "C–O": 1.27, "C–C": 1.38, "O–S": 1.46, "Zn–O": 2.05}, "neighbours": {"Zn": "6 O at 2.05 to 2.15 Å [ZnO₆ octahedron, angles 82 to 97°]", "H1, H4 and H7": "1 C at 1.08 Å", "H2, H5, H6, H8, H10 and H11": "1 O at 0.98 to 0.99 Å, facing 1 O at 1.68 to 1.74 Å (O–H···O 148 to 171°)", "H3, H9 and H12": "1 O at 0.98 Å, facing 1 O at 1.75 to 1.90 Å (O–H···O 156 to 169°)", "C1, C2 and C5": "1 H at 1.08 Å and 2 C at 1.38 to 1.40 Å (C–C–C 120°)", "C3": "2 O at 1.27 and 1.28 Å (123° apart) and 1 C at 1.48 Å", "C4": "3 C (1 at 1.40, 1 at 1.41 and 1 at 1.48 Å)", "C6": "1 O at 1.33 Å and 2 C at 1.40 and 1.41 Å", "C7": "2 C at 1.38 and 1.40 Å (121° apart) and 1 S at 1.75 Å", "O1 and O5": "1 C at 1.27 to 1.28 Å and 1 Zn at 2.08 to 2.13 Å (C–O–Zn 123 to 129°)", "O2, O7, O8 and O9": "2 H at 0.98 Å (104 to 109° apart) and 1 Zn at 2.05 to 2.15 Å", "O3, O4 and O10": "1 S at 1.46 to 1.47 Å", "O6": "1 H at 0.99 Å and 1 C at 1.33 Å", "S": "3 O (1 at 1.46 and 2 at 1.47 Å) and 1 C at 1.75 Å"}, "lowest_mixture_of_other_formulas": [{"formula": "H2O", "space_group": "R-3", "share_of_atoms": 0.581, "formation_energy_eV_per_atom": -1.067, "structure_is_from": "the Materials Project"}, {"formula": "CO2", "space_group": "Pa-3", "share_of_atoms": 0.194, "formation_energy_eV_per_atom": -1.384, "structure_is_from": "the Materials Project"}, {"formula": "C", "share_of_atoms": 0.161}, {"formula": "ZnS", "space_group": "F-43m", "share_of_atoms": 0.065, "formation_energy_eV_per_atom": -0.973, "structure_is_from": "the Materials Project"}], "energy_above_that_mixture_meV_per_atom": 108}, "structure": {"cell": {"a": 10.362, "b": 16.147, "c": 6.982, "beta": 94.62}, "sites": [["Zn", "4a", -0.0032, 0.1059, -0.0024], ["H", "4a", 0.0701, 0.392, 0.0202], ["H", "4a", 0.1013, 0.2476, 0.1181], ["H", "4a", 0.1018, 0.2501, 0.8906], ["H", "4a", 0.1604, 0.4686, 0.5793], ["H", "4a", 0.2544, 0.1365, 0.3063], ["H", "4a", 0.2805, 0.3306, 0.3217], ["H", "4a", 0.2949, 0.1383, 0.8708], ["H", "4a", 0.2904, 0.3446, 0.7], ["H", "4a", 0.3916, 0.4561, 0.8938], ["H", "4a", 0.3964, 0.3103, 0.2004], ["H", "4a", 0.4164, 0.3214, 0.8214], ["H", "4a", 0.4571, 0.4608, 0.1028], ["C", "4a", 0.0113, 0.4462, 0.9866], ["C", "4a", 0.0609, 0.4756, 0.5201], ["C", "4a", 0.1706, 0.0022, 0.2787], ["C", "4a", 0.3049, 0.0059, 0.8651], ["C", "4a", 0.3562, 0.0848, 0.9015], ["C", "4a", 0.3839, 0.0644, 0.4063], ["C", "4a", 0.4829, 0.0938, 0.976], ["O", "4a", 0.0975, 0.0607, 0.7649], ["O", "4a", 0.102, 0.2137, 0.0023], ["O", "4a", 0.1293, 0.2927, 0.3434], ["O", "4a", 0.133, 0.309, 0.6883], ["O", "4a", 0.1346, 0.0737, 0.2183], ["O", "4a", 0.3421, 0.1416, 0.3735], ["O", "4a", 0.3642, 0.3516, 0.2872], ["O", "4a", 0.3805, 0.3626, 0.7281], ["O", "4a", 0.4034, 0.4924, 0.006], ["O", "4a", 0.4448, 0.2523, 0.0081], ["S", "4a", 0.051, 0.3075, 0.5068]], "relaxed_in": "r²SCAN+rVV10", "before_relaxation": {"source": "a measured one from the Crystallography Open Database", "space_group": "Cc", "cell": {"a": 10.454, "b": 16.192, "c": 7.078, "beta": 94.47}, "sites": [["Zn", "4a", 0, 0.1058, 0], ["H", "4a", 0.059, 0.399, 0.0219], ["H", "4a", 0.0957, 0.241, 0.1019], ["H", "4a", 0.1007, 0.241, 0.9079], ["H", "4a", 0.144, 0.4691, 0.5716], ["H", "4a", 0.2703, 0.1413, 0.3185], ["H", "4a", 0.2937, 0.34, 0.3179], ["H", "4a", 0.3059, 0.1314, 0.8736], ["H", "4a", 0.3057, 0.345, 0.7009], ["H", "4a", 0.3867, 0.464, 0.9069], ["H", "4a", 0.3967, 0.314, 0.2249], ["H", "4a", 0.4177, 0.326, 0.8009], ["H", "4a", 0.4337, 0.463, 0.0919], ["C", "4a", 0.0088, 0.4456, 0.9888], ["C", "4a", 0.059, 0.4759, 0.5201], ["C", "4a", 0.1713, 0.0028, 0.279], ["C", "4a", 0.3059, 0.0057, 0.8658], ["C", "4a", 0.3569, 0.0843, 0.9005], ["C", "4a", 0.383, 0.0641, 0.4077], ["C", "4a", 0.4825, 0.093, 0.9747], ["O", "4a", 0.0985, 0.0596, 0.7718], ["O", "4a", 0.0999, 0.2154, 0], ["O", "4a", 0.1286, 0.2963, 0.3417], ["O", "4a", 0.1326, 0.3104, 0.6815], ["O", "4a", 0.1378, 0.0731, 0.2139], ["O", "4a", 0.3421, 0.1419, 0.3775], ["O", "4a", 0.3685, 0.3517, 0.2875], ["O", "4a", 0.3827, 0.3606, 0.7223], ["O", "4a", 0.4012, 0.4931, 0.0045], ["O", "4a", 0.4485, 0.2519, 0.0052], ["S", "4a", 0.0521, 0.3086, 0.5033]]}}, "measured": ["Measured at 213 K: a = 10.454 Å, b = 16.192 Å, c = 7.078 Å and β = 94.47° (Hecht, Acta Crystallographica E, 2004; COD 2204161). The relaxed volume is 2.5% smaller. In the measured cell, the relaxed fractional coordinates put every atom but H within 0.06 Å of its measured place, and every H within 0.26 Å. A measured place of H is often rough, above all where it was found with X-rays, which hardly see H and put it too near the atom that it is bonded to."], "notes_on_the_results": {"notes": ["DFT reaches this structure both by itself and after a learned potential has taken the relaxation's first steps. No distortion of lower symmetry was looked for, except any that an order of spins or orbitals brings, so the crystal may be unstable against one.", "The strongest bonds, judged by their lengths, form chains, and the shortest contact between those is H–O at 1.70 Å. Between atoms other than H it is O–O at 2.67 Å.", "The formation energy is relative to hcp Zn, H₂ molecules, graphite, O₂ molecules and orthorhombic S₈.", "No moments survive from a start with parallel spins.", "The band gap is direct, at Γ."]}, "run_times": {"relaxation_and_ground_state": ["The learned potential PET-MAD, first guess at the structure, which DFT may not use (62 atoms): 48 s on 4 vCPUs (AMD EPYC).", "r²SCAN+rVV10 single point, 2 runs (62 atoms, 24 k-points, spin-polarised): 27 to 29 s each on 16 vCPUs (AMD EPYC).", "r²SCAN+rVV10 relaxation, 4 runs (62 atoms): from 17 s (12 k-points, 3 steps) to 55 s (24 k-points, 12 steps) on 16 vCPUs (AMD EPYC), summing to 2.1 min.", "r²SCAN+rVV10 single point with band energies, 2 runs (62 atoms, 24 k-points): 23 s (bands at 19 k-points) and 48 s (bands at 60 k-points) on 16 vCPUs (AMD EPYC).", "Together these used 71 vCPU-minutes."]}}